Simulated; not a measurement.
{"formula": "C11H14ClN3O3S", "space_group": "P-1", "property": "effective masses", "method": {"name": "r²SCAN+rVV10 without spin–orbit coupling or phonons, as the bare bands' conductivity masses, averaged over each edge's carriers at 300 K", "program": "The DFT code and BoltzTraP2 26.3.1"}, "notes": ["A carrier's mass is the harmonic mean over directions.", "The distance to the next band is the least at one k-point, among the states within 0.1 eV of the edge.", "A density-of-states mass gives the effective density of states at 300 K, and can lie under the conductivity mass where a band isn't parabolic.", "Values are capped at 50 mₑ. A heavier mass is only rough, and the interpolation's noise can make it far too light.", "Coordinates of k are in the reciprocal axes of the conventional cell."], "caution": "The crystal's structure or ground state is in some doubt; see the notes after the results.", "values": {"electron_mass_mₑ": 9.0, "electron_masses_by_direction_mₑ": {"at 11° from c": 3.7, "at 12° from the normal to the bc plane": 20, "at 18° from the normal to the ac plane": "over 50"}, "electron_density_of_states_mass_mₑ": 10, "effective_density_of_conduction_states_at_300_K_per_cm3": 8.1e+20, "conduction_bottom_at": "zone-boundary point k = (0, 0.5, 0)", "distance_to_the_next_conduction_band_eV": 0.01, "hole_mass_mₑ": 15, "hole_masses_by_direction_mₑ": {"at 3° from a": 6.8, "at 13° from b": 22, "normal to the ab plane": "over 50"}, "hole_density_of_states_mass_mₑ": 9.2, "effective_density_of_valence_states_at_300_K_per_cm3": 6.9e+20, "valence_top_at": "zone-boundary point k = (0.5, 0.5, 0)", "distance_to_the_next_valence_band_eV": 0.44}, "structure": {"cell": {"a": 7.601, "b": 8.588, "c": 10.931, "alpha": 67.55, "beta": 77.97, "gamma": 74.47}, "sites": [["C", "2i", 0.0467, 0.1178, 0.2879], ["C", "2i", 0.0758, 0.1598, 0.0605], ["C", "2i", 0.1233, 0.2588, 0.2614], ["C", "2i", 0.1427, 0.2968, 0.3791], ["C", "2i", 0.1563, 0.2985, 0.0285], ["C", "2i", 0.1804, 0.3495, 0.1289], ["C", "2i", 0.2609, 0.6271, 0.4316], ["C", "2i", 0.3125, 0.6686, 0.5319], ["C", "2i", 0.3563, 0.8212, 0.5167], ["C", "2i", 0.3902, 0.6713, 0.7396], ["C", "2i", 0.3978, 0.8237, 0.6358], ["H", "2i", -0.0002, 0.0399, 0.3875], ["H", "2i", 0.0428, 0.0319, 0.7868], ["H", "2i", 0.0497, 0.1173, 0.9863], ["H", "2i", 0.1528, 0.2313, 0.6483], ["H", "2i", 0.1953, 0.5407, 0.2616], ["H", "2i", 0.1991, 0.3653, 0.925], ["H", "2i", 0.2441, 0.4591, 0.1026], ["H", "2i", 0.27, 0.1462, 0.7682], ["H", "2i", 0.2624, 0.7227, 0.3308], ["H", "2i", 0.3563, 0.9261, 0.4222], ["H", "2i", 0.4141, 0.6385, 0.8415], ["H", "2i", 0.4295, 0.9331, 0.6462], ["H", "2i", 0.4551, 0.9491, 0.8985], ["H", "2i", 0.4655, 0.8857, 0.1426], ["O", "2i", 0.1265, 0.1893, 0.4921], ["O", "2i", 0.1423, 0.1856, 0.7457], ["O", "2i", 0.4845, 0.0485, 0.8218], ["N", "2i", 0.0243, 0.0735, 0.1885], ["N", "2i", 0.1797, 0.4517, 0.3554], ["N", "2i", 0.2179, 0.481, 0.4597], ["S", "2i", 0.3306, 0.5254, 0.6928], ["Cl", "2i", 0.3389, 0.7458, 0.064]], "relaxed_in": "r²SCAN+rVV10", "starting_structure": "a measured one from the Crystallography Open Database"}, "ground_state": {"method": "r²SCAN+rVV10", "program": "dft", "energy_above_hull_meV_per_atom": 223, "magnetic_order": "none"}, "notes_on_the_results": {"notes": ["Electrons, whose edge lies at the zone-boundary point k = (0, 0.5, 0): 3.72 mₑ at 11° from c, 20.5 at 12° from the normal to the bc plane and 62 at 18° from the normal to the ac plane, with a harmonic mean of 8.98. Their density-of-states mass, with all bands and valleys, is 10.1 mₑ. At the edge's own wavevector, the next band lies 0.28 eV higher. Among the states within 0.1 eV of the edge, that vertical distance falls to about 0.01 eV.", "Holes, whose edge lies at the zone-boundary point k = (0.5, 0.5, 0): 6.75 mₑ at 3° from a, 21.6 at 13° from b and 4300 normal to the ab plane, with a harmonic mean of 15.4. Their density-of-states mass, with all bands and valleys, is 9.15 mₑ. At the edge's own wavevector, the next band lies 0.54 eV lower. Among the states within 0.1 eV of the edge, that vertical distance falls to about 0.44 eV.", "The remaining notes are on the crystal's structure and ground state.", "Its volume ends 7% smaller than in the measured structure from which it began. The calculation leaves out thermal and zero-point expansion.", "In our tests on crystals of molecules, so narrow a gap in r²SCAN+rVV10 was typically 25 to 40% narrower than HSE06's, which may itself be too narrow."], "on_the_method": {"known_error": "We have no test on crystals of molecules or on bands as narrow as its electrons' and holes', whose masses depend strongly on the functional, and whose real carriers often hop as small polarons."}}, "run_times": {"this_property": ["r²SCAN+rVV10 single point with band energies, 6 runs (66 atoms, 18 k-points): from 14 s (bands at 1 k-point) to 3.2 min (bands at 320 k-points) on 16 vCPUs, summing to 7.3 min.", "BoltzTraP2, band interpolation and Boltzmann transport (66 atoms, 5 bands, 560 irreducible k-points): 4 s on 4 vCPUs (AMD EPYC).", "Together these used 2.0 vCPU-hours."]}}